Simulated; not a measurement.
{"formula": "TiV2Ru", "space_group": "F-43m", "property": "magnetic ordering temperature, exchange couplings and magnons", "method": {"name": "r²SCAN linear response, with a classical Monte Carlo", "program": "The DFT code and UppASD 6.0.2"}, "notes": ["The spins are turned slightly, with all the electrons free to relax, and the energy is mapped on E = −Σ J e·e over pairs of unit vectors, so a positive J favours parallel spins.", "The model leaves out anisotropy, which can hold a collinear order against a small gain.", "The Curie–Weiss temperature is much rougher than an ordering temperature, and can have the wrong sign where couplings compete.", "A coupling's neighbours are the number of such pairs that an atom of its first site has, on average.", "An element's sites are numbered as they come in the structure.", "The remaining notes are on the crystal's structure and ground state.", "r²SCAN can give a metal moments that are too large, or that the real one lacks, and can choose the wrong order.", "r²SCAN's large moments on V made several metals' volumes over 5% too large in our tests."], "caution": "Some of these results are doubtful; see the notes after them.", "structure": {"cell": {"a": 6.094}, "sites": [["Ti", "4a", 0, 0, 0], ["V", "4b", 0.5, 0.5, 0.5], ["V", "4c", 0.25, 0.25, 0.25], ["Ru", "4d", 0.75, 0.75, 0.75]], "relaxed_in": "r²SCAN", "starting_structure": "a calculated one from the Open Quantum Materials Database"}, "values": {"curie_temperature_K": null, "mean_field_temperature_K": 528, "curie_weiss_temperature_K": 142, "model_keeps_the_order": false, "magnon_bandwidth_meV": null, "mean_spins_with_what_they_induce_μB": {"V1": 0.43, "V2": 2.05}, "chief_couplings": [{"pair": "V1–V2", "distance_Å": 2.64, "neighbours": 4, "spins": "opposed", "J_meV": -21.6}, {"pair": "V1–V2", "distance_Å": 5.05, "neighbours": 12, "spins": "opposed", "J_meV": -1.2}, {"pair": "V1–V1", "distance_Å": 4.31, "neighbours": 12, "spins": "parallel", "J_meV": -1.0}, {"pair": "V2–V2", "distance_Å": 4.31, "neighbours": 12, "spins": "parallel", "J_meV": 8.1}, {"pair": "V2–V2", "distance_Å": 6.09, "neighbours": 6, "spins": "parallel", "J_meV": 3.5}, {"pair": "V2–V2", "distance_Å": 7.46, "neighbours": 24, "spins": "parallel", "J_meV": -1.6}]}, "ground_state": {"method": "r²SCAN", "program": "dft", "energy_above_hull_meV_per_atom": null, "magnetic_order": "ferrimagnetic"}, "notes_on_the_results": {"notes": ["In this calculation it is a metal. The moments on Ti (0.23 μB) and Ru (0.22 μB) count as induced, and not as spins. Induced moments are by Hirshfeld's partitioning.", "All of one atom's couplings add up to: V1 +77.4, V2 +172 meV. In such a sum each counts as positive where it favours this order. The model fades them out between 12 and 24 Å, and each sum is of the faded ones, though the chief couplings are given whole. In the model, parallel spins lie 94 meV per spin above this order, with the structure held.", "Cooled in UppASD, the model ends in a spiral or canted state, 0.43 meV per spin below this order. That gain is 0.7% of the cooled state's energy. In that state the V2–V2 pairs at 4.31 Å that are parallel in this order have a mean cosine of +0.94, and the V2–V2 pairs at 7.46 Å that are parallel in this order have a mean cosine of +0.83.", "In a classical Monte Carlo (UppASD) the cooled state orders at 248 K, against 528 K in mean field. Since that state isn't the collinear order that was calculated, only the mean-field figure, which is nearly the same for both, is given as a value. Pairs with the small moments of V1 carry 58% of the couplings. Such moments change their size as they turn, which the model leaves out, so the temperatures are rough. In a ferrimagnet the Curie–Weiss temperature describes only the susceptibility far above the transition, and says little about the transition itself.", "The response is on a k-mesh of 1,728 points, with a smearing of 0.1 eV.", "A metal's distant couplings converge slowly. In our test on 142 metals of up to 16 atoms, by the force theorem, a k-mesh 1.5 times as fine, with the couplings faded out by 36 Å, changed the mean-field temperature by a median 1%. It changed those stiffnesses and magnon speeds that we would give as values by a median 3%, and one in ten by over 14%, and it reversed the order's stability against small turns in 9 of the metals.", "The remaining notes are on the crystal's structure and ground state.", "The energy above the hull isn't given, since it didn't pass our checks."]}, "run_times": {"this_property": ["r²SCAN single point (4 atoms, 7×7×7 k-mesh, spin-polarised, light settings): 6 s on 4 vCPUs (Intel Xeon).", "r²SCAN single point with exchange couplings (4 atoms, 12×12×12 k-mesh, spin-polarised): 8.8 min on 8 vCPUs (Intel Xeon).", "UppASD, classical Heisenberg Monte Carlo temperature scan with the model's ground state (2 spins and 2,058 couplings per cell, supercells of some thousands of spins): 44 min on 4 vCPUs (AMD EPYC).", "Together these used 4.1 vCPU-hours."]}}